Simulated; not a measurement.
{"formula": "Ba2AgInO4", "space_group": "P4/mmm", "property": "refractive index and optical absorption", "method": {"name": "r²SCAN by independent particles, moved to HSE06's gap, without excitons, local fields, phonons or spin–orbit coupling", "program": "dft", "known_error": "In our tests on 54 crystals with direct gaps over 1.2 eV, it missed the refractive index measured below the gap by 3% on average, while Abbe numbers were about a quarter too high, and absorption near the edge was often only half the measured."}, "notes": ["The onsets share the error of HSE06's gap. In our tests on 80 compounds of Cu or Ag, HSE06 missed the measured gap by 0.35 eV on average, and was usually too narrow.", "The remaining notes are on the crystal's structure and ground state.", "r²SCAN puts Cu's and Ag's filled d levels too high, so such a compound's gap is typically 0.8 to 1.5 eV too narrow, and can close."], "caution": "Some of these results are doubtful; see the notes after them.", "values": {"refractive_index_at_long_wavelengths": 2.04, "electronic_permittivity": 4.17, "refractive_index_at_589_nm": 2.12, "refractive_index_at_589_nm_by_polarisation": {"across c": 2.09, "along c": 2.18}, "birefringence_at_long_wavelengths": 0.081, "birefringence_at_589_nm": 0.095, "abbe_number": null, "onset_of_direct_absorption_at_1_per_μm_eV": 3.61, "onset_above_band_gap_eV": 1.13, "onset_of_direct_absorption_at_10_per_μm_eV": 4.19, "direct_absorption_at_589_nm_per_μm": 0, "efficiency_of_an_ideal_solar_cell_0.5_μm_thick_by_direct_absorption_percent": 0.8}, "structure": {"cell": {"a": 4.161, "c": 8.592}, "sites": [["Ag", "1a", 0, 0, 0], ["Ba", "2h", 0.5, 0.5, 0.2795], ["In", "1b", 0, 0, 0.5], ["O", "2e", 0, 0.5, 0.5], ["O", "2g", 0, 0, 0.2347]], "relaxed_in": "r²SCAN", "starting_structure": "a calculated one, made by putting other elements into a structure from the Materials Project or the Crystallography Open Database and relaxing it with the learned potential PET-OMat"}, "ground_state": {"method": "r²SCAN", "program": "dft", "energy_above_hull_meV_per_atom": 14, "magnetic_order": "none"}, "notes_on_the_results": {"notes": ["Every transition is moved up by 1.01 eV, which makes the least direct gap 3.20 eV, as in HSE06. The band gap in HSE06 is 2.48 eV, and without phonons nothing is absorbed between the two.", "The transition across r²SCAN's least direct gap, at Γ, is forbidden or nearly so: its Kane energy 2|p|²/m is under 0.01 eV. The first transition at that point whose mean Kane energy is 1 eV or more lies 0.59 eV higher.", "Direct absorption that is under 1 per μm, but can still matter in a thick piece, begins at the least direct gap of 3.20 eV.", "Some polarisation reaches 1 per μm at 3.57 eV, and at 3.77 eV all of them do, a spread of 0.20 eV. By axis, it is first reached at 3.77 eV across c and 3.57 eV along c.", "Up to 10 eV, the mean ε₂, smoothed, has peaks of 5.9 at 4.9 eV and 3.9 at 7.7 eV.", "The mean index rises by 0.0642 from 656 to 486 nm, for an Abbe number of 17.4, which doesn't count, since with phonons the crystal would absorb some of that light across its indirect gap.", "Sunlight (AM1.5G) offers 6.5 mA/cm² above the band gap of 2.48 eV, of which a film 500 nm thick on a mirror, with no reflection at its front, absorbs 0.4 by direct transitions. With only the radiative loss of a perfect absorber with that gap, a film's efficiency would be 0.8%. With so indirect a gap a real film also absorbs with a phonon's help, as silicon does, and could be far more efficient."]}, "run_times": {"this_property": ["HSE06 single point with band energies (8 atoms, 64 k-points, bands at 1 k-point): 8 s on 16 vCPUs (AMD EPYC).", "r²SCAN single point with independent-particle optics, 2 runs (8 atoms, 128 k-points): 13 s (1 k-point for the optics, 24 empty bands) and 1.9 min (40 empty bands) on 4 vCPUs (AMD EPYC).", "Together these used 10 vCPU-minutes."]}}